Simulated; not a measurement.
{"formula": "LaRu2Ga5", "space_group": "Immm", "property": "Bader charges", "method": {"name": "r²SCAN, with Bader's analysis of the density", "program": "our DFT code", "known_error": "In our tests on over 100 crystals, our DFT code's and VASP's mean charges of an element differed by 0.01 e in the median, and by about 0.3 e at most, in perchlorates, where our DFT code's match a calculation with all the electrons."}, "notes": ["A Bader charge is not an oxidation state: in a salt it's usually smaller, and in an alloy it also counts how the atoms share the space.", "Our own script averages the atoms' charges, and gives any maximum of the density on a bond between two like atoms of a non-metal or metalloid to those atoms.", "Electrons between the atoms, as in an electride, count as an atom's unless the density has a maximum there."], "values": {"mean_charges_e": {"La": 1.53, "Ru": -0.97, "Ga": 0.08}, "mean_basin_volumes_Å3": {"La": 23.0, "Ru": 20.5, "Ga": 16.5}}, "structure": {"cell": {"a": 4.053, "b": 6.991, "c": 10.322}, "sites": [["La", "2a", 0, 0, 0], ["Ru", "4j", 0.5, 0, 0.2683], ["Ga", "2d", 0.5, 0, 0.5], ["Ga", "8l", 0, 0.1943, 0.3496]], "relaxed_in": "r²SCAN", "starting_structure": "a calculated one from the Alexandria database"}, "ground_state": {"method": "r²SCAN", "program": "our DFT code", "energy_above_hull_meV_per_atom": 90, "magnetic_order": "none"}, "run_times": {"this_property": ["Our DFT code, r²SCAN single point with Bader charges (8 atoms, 576 k-points): 60 s on 4 vCPUs (Intel Xeon)."]}}